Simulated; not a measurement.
{"formula": "LaSbS2Br2", "space_group": "P2_1/c", "property": "relaxed structure and formation energy", "method": {"name": "r²SCAN+rVV10", "program": "dft", "known_error": "On layered crystals in our tests, it missed measured formation enthalpies by 0.08 eV per atom and volumes by 1.9% on average. Its competing phases and elements may have used any of our builds. Put on one zero, their energies agreed within 0.13 meV per atom in nine of ten, but about one magnetic run in fifty ended in another state."}, "notes": ["A learned potential took the relaxation's first steps, and DFT finished it. No distortion of lower symmetry was looked for, except any that an order of spins or orbitals brings, so the crystal may be unstable against one.", "The values with spin–orbit coupling rest on a further run, with no atom moved. All the others leave it out.", "The hull is built from a list of measured and predicted phases of these elements, in the same method. Most of those were relaxed by a learned potential and then loosely by DFT, which in a few left the potential's cell as it was.", "A label such as La1 counts that element's sites, in the structure's order.", "Our list of phases has no other structure of this formula, so none was compared.", "The gap in r²SCAN+rVV10 is typically 20 to 30% too narrow, by our tests."], "structure": {"cell": {"a": 8.796, "b": 9.226, "c": 17.235, "beta": 104.43}, "sites": [["La", "4e", 0.1125, 0.1307, 0.2354], ["La", "4e", 0.3775, 0.6239, 0.256], ["Sb", "4e", 0.2277, 0.6584, 0.9462], ["Sb", "4e", 0.2328, 0.0464, 0.9569], ["S", "4e", 0.0287, 0.6498, 0.4492], ["S", "4e", 0.1613, 0.6699, 0.8017], ["S", "4e", 0.1644, 0.0703, 0.8121], ["S", "4e", 0.4262, 0.6481, 0.4483], ["Br", "4e", 0.0532, 0.617, 0.1261], ["Br", "4e", 0.3375, 0.5668, 0.6573], ["Br", "4e", 0.3419, 0.1801, 0.6647], ["Br", "4e", 0.4223, 0.1208, 0.3685]], "relaxed_in": "r²SCAN+rVV10", "before_relaxation": {"source": "a measured one from the Crystallography Open Database", "space_group": "P2_1/c", "cell": {"a": 8.785, "b": 9.236, "c": 17.372, "beta": 104.09}, "sites": [["La", "4e", 0.1139, 0.1351, 0.2366], ["La", "4e", 0.3776, 0.6301, 0.2555], ["Sb", "4e", 0.2269, 0.6602, 0.946], ["Sb", "4e", 0.2304, 0.0446, 0.9536], ["S", "4e", 0.027, 0.6493, 0.4481], ["S", "4e", 0.1606, 0.666, 0.804], ["S", "4e", 0.1632, 0.0655, 0.8117], ["S", "4e", 0.4266, 0.6484, 0.448], ["Br", "4e", 0.0549, 0.6247, 0.1274], ["Br", "4e", 0.3385, 0.5607, 0.6593], ["Br", "4e", 0.3421, 0.1756, 0.6652], ["Br", "4e", 0.4224, 0.1276, 0.3679]]}}, "values": {"formation_energy_eV_per_atom": -1.527, "energy_above_hull_meV_per_atom": 0, "cohesive_energy_eV_per_atom": 4.22, "band_gap_eV": 2.45, "gap_is_direct": false, "least_direct_gap_eV": 2.49, "density_g_per_cm3": 4.75, "volume_Å3_per_atom": 28.22, "magnetic_order": "none", "formation_energy_with_spin_orbit_eV_per_atom": -1.522, "band_gap_with_spin_orbit_eV": 2.38, "least_direct_gap_with_spin_orbit_eV": 2.43, "dimensions_of_bonding": 2, "is_polar": false, "nearest_neighbours_Å": {"Sb–S": 2.41, "La–S": 2.93, "La–Br": 3.09}, "neighbours": {"La1": "5 S at 2.97 to 3.12 Å and 4 Br (2 at 3.09, 1 at 3.14 and 1 at 3.22 Å)", "La2": "3 S (2 at 2.93 and 1 at 3.24 Å) and 6 Br at 3.09 to 3.30 Å [LaS₃Br₆ tricapped trigonal prism]", "Sb1": "3 S (1 at 2.41, 1 at 2.49 and 1 at 2.50 Å) [SbS₃ trigonal pyramid]", "Sb2": "5 S (3 at 2.43 to 2.53 and 2 at 3.18 to 3.27 Å) [SbS₃ trigonal pyramid]", "S1": "3 Sb (1 at 2.50, 1 at 2.53 and 1 at 3.27 Å, the nearest two 91° apart) and 1 La at 3.12 Å", "S2 and S3": "1 Sb at 2.41 to 2.43 Å and 3 La at 2.93 to 3.04 Å", "S4": "3 Sb (1 at 2.49, 1 at 2.50 and 1 at 3.18 Å, the nearest two 92° apart) and 1 La at 3.24 Å", "Br1 and Br4": "2 La at 3.09 to 3.16 Å (88 to 92° apart)", "Br2": "3 La (1 at 3.12, 1 at 3.22 and 1 at 3.30 Å)", "Br3": "3 La (1 at 3.09, 1 at 3.14 and 1 at 3.19 Å)"}, "shortest_distances_of_other_pairs_Å": {"Sb–Br": 3.5, "Sb–Sb": 3.58}, "lowest_mixture_of_other_formulas": [{"formula": "Sb2S3", "space_group": "Pnma", "share_of_atoms": 0.417, "formation_energy_eV_per_atom": -0.319, "structure_is_from": "the Materials Project"}, {"formula": "La4S3Br6", "space_group": "C2/c", "share_of_atoms": 0.361, "formation_energy_eV_per_atom": -2.404, "structure_is_by_analogy": true}, {"formula": "LaBr3", "space_group": "P6_3/m", "share_of_atoms": 0.222, "formation_energy_eV_per_atom": -2.301, "structure_is_from": "the Materials Project"}], "energy_above_that_mixture_meV_per_atom": -15}, "measured": ["Measured at an unlisted temperature: a = 8.785 Å, b = 9.236 Å, c = 17.372 Å and β = 104.09° (Gout et al., Journal of Solid State Chemistry 158, 218, 2001; COD 1526152). The relaxed volume is 0.9% smaller. In the measured cell, the relaxed fractional coordinates put every atom within 0.08 Å of its measured place.", "Measured: volume 28.48 Å³/atom (diffraction)."], "notes_on_the_results": {"notes": ["Through its 5 S and 4 Br, La1 shares faces with 2 La, edges with 4 La and 2 Sb, and corners with 3 Sb. Through its 3 S and 6 Br, La2 shares faces with 2 La, edges with 4 La and 2 Sb, and a corner with 1 Sb. Through its 3 S, Sb1 shares edges with 2 La and 1 Sb, and corners with 1 La and 2 Sb (Sb–S–Sb 142 to 143°). Through its 5 S, Sb2 shares edges with 2 La and 3 Sb, and corners with 3 La and 2 Sb (Sb–S–Sb 142 to 143°).", "The strongest bonds, judged by their lengths, form layers, and the shortest contact between those is Sb–S at 3.18 Å.", "The formation energy is relative to double hcp La, rhombohedral Sb, orthorhombic S₈ and solid Br₂.", "The relaxed crystal is itself among the listed phases, one from the Materials Project, and the Materials Project or the COD lists a sample in its space group.", "No moments survive from a start with parallel spins.", "The band gap is indirect, from a point near k = (0.47, 0.21, 0.14) to a point near k = (0.27, 0, −0.56). At their nearest, the two edges' k-points lie 0.22 Å⁻¹ apart. The least direct gap lies at a point near k = (0.39, 0, −0.61). Here k is in the reciprocal axes of the conventional cell."]}, "run_times": {"relaxation_and_ground_state": ["The learned potential PET-MAD, first guess at the structure, which DFT may not use (48 atoms): 16 s on 4 vCPUs (AMD EPYC).", "r²SCAN+rVV10 single point, 2 runs (48 atoms): 11 s (9 k-points) and 24 s (12 k-points, spin-polarised) on 16 vCPUs (AMD EPYC).", "r²SCAN+rVV10 relaxation, 2 runs (48 atoms): 55 s (12 k-points, 8 steps) and 79 s (36 k-points, 2 steps) on 16 vCPUs (Intel Xeon).", "r²SCAN+rVV10 single point with band energies, 2 runs (48 atoms, 12 k-points): 41 s (bands at 38 k-points) and 68 s (bands at 37 k-points) on 16 vCPUs.", "r²SCAN+rVV10+SOC single point with band energies (48 atoms, 9 k-points, bands at 14 k-points): 2.8 min on 16 vCPUs (Intel Xeon).", "Together these used 2.0 vCPU-hours."]}}